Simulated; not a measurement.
{"series": "A free film of a compound in the phase polar orthorhombic (Pca2₁) with (100) faces, 6 layers of cations thick, in a 1×2 cell, at its crystal's own lattice, bare, doped with 1 × (2 In for the host's cation and 1 O vacancy) in the cell", "what_changes": "the compound", "about": "These values are gathered from the members' own records, and the series may have further members that aren't given here. A pair of members is compared in the methods that have both. The methods disagree on it if two put it in opposite orders, each by more than any stated margin, and it's otherwise too close to tell if one is within that margin. Signs are counted likewise. A percentage is null where the mean size is within the margin. Agreement between methods doesn't show that they're right.", "quantities": [{"quantity": "the segregation energy from the middle to the top layer, in eV for each atom of the first-named dopant", "methods_and_checks": ["Single points, in VASP unless another code is named, on r²SCAN+rVV10 structures that the learned potential PET-MAD searched, at 0 K with static nuclei. One-shot HSE06 is HSE06's energy and levels on r²SCAN+rVV10's orbitals, without self-consistency. Each member is in the lowest form that was found to keep its phase and its dopants' depth, and their sites in those needn't be alike. r²SCAN+rVV10's segregation energies, against 4 estimated from annealed surfaces (Y in ZrO2 and Al2O3, Ca in MgO and Mg in Al2O3): 143% off on average (our mark is 50%), and 3 are too large in size; 4 of 4 have the right sign. This missed our marks. Their trends across dopants, and the solution energies, are unchecked. A search with twice the effort, from another seed, found a lower form, by over 0.05 eV a cell, in 3 of 35 of the dopants' depths that keep their phase. The largest gain was 1.05 eV a cell, or 70% of their mean solution energy."], "members": [{"member": "HfO2", "note": "Its record lists doubts. With the dopants in the middle, the bonds of a face's layer change by 0.36 Å, though the film passes our mark, so the values that count from it include that rearrangement.", "r²SCAN+rVV10": -0.715, "r²SCAN": -0.662, "PBEsol": -0.695, "LDA": -0.795, "one-shot HSE06": -0.677}, {"member": "ZrO2", "note": "Its record lists doubts. With the dopants in the middle, the bonds of a face's layer change by 0.34 Å, though the film passes our mark, so the values that count from it include that rearrangement.", "r²SCAN+rVV10": -0.575, "r²SCAN": -0.541, "PBEsol": -0.591, "LDA": -0.694, "one-shot HSE06": -0.599}, {"member": "Hf0.5Zr0.5O2", "note": "Its record lists doubts. With the dopants in the middle, the bonds of a face's layer change by 0.35 Å, though the film passes our mark, so the values that count from it include that rearrangement.", "r²SCAN+rVV10": -0.634, "r²SCAN": -0.584, "PBEsol": -0.635, "LDA": -0.73, "one-shot HSE06": -0.618}], "agreement": {"margin": 0.03, "all methods": {"on_each_member's_sign": {"agree": 3, "disagree": 0}, "on_each_pair's_order": {"agree": 2, "disagree": 0, "too_close_to_tell": 1}}, "r²SCAN against r²SCAN+rVV10": {"on_each_member's_sign": {"agree": 3, "disagree": 0}, "on_each_pair's_order": {"agree": 3, "disagree": 0}, "mean_difference": 0.0457, "mean_absolute_difference_as_percent_of_the_mean_size": 7.1, "mean_absolute_difference_in_changes_between_members_as_percent_of_their_mean_size": 13.6}, "PBEsol against r²SCAN+rVV10": {"on_each_member's_sign": {"agree": 3, "disagree": 0}, "on_each_pair's_order": {"agree": 3, "disagree": 0}, "mean_difference": 0.001, "mean_absolute_difference_as_percent_of_the_mean_size": 1.9, "mean_absolute_difference_in_changes_between_members_as_percent_of_their_mean_size": 25.7}, "LDA against r²SCAN+rVV10": {"on_each_member's_sign": {"agree": 3, "disagree": 0}, "on_each_pair's_order": {"agree": 3, "disagree": 0}, "mean_difference": -0.0983, "mean_absolute_difference_as_percent_of_the_mean_size": 15.3, "mean_absolute_difference_in_changes_between_members_as_percent_of_their_mean_size": 27.9}, "one-shot HSE06 against r²SCAN+rVV10": {"on_each_member's_sign": {"agree": 3, "disagree": 0}, "on_each_pair's_order": {"agree": 2, "disagree": 0, "too_close_to_tell": 1}, "mean_difference": 0.01, "mean_absolute_difference_as_percent_of_the_mean_size": 4.1, "mean_absolute_difference_in_changes_between_members_as_percent_of_their_mean_size": 44.3}}}, {"quantity": "the segregation energy from the middle to the second layer, in eV for each atom of the first-named dopant", "methods_and_checks": ["Single points, in VASP unless another code is named, on r²SCAN+rVV10 structures that the learned potential PET-MAD searched, at 0 K with static nuclei. One-shot HSE06 is HSE06's energy and levels on r²SCAN+rVV10's orbitals, without self-consistency. Each member is in the lowest form that was found to keep its phase and its dopants' depth, and their sites in those needn't be alike. r²SCAN+rVV10's segregation energies, against 4 estimated from annealed surfaces (Y in ZrO2 and Al2O3, Ca in MgO and Mg in Al2O3): 143% off on average (our mark is 50%), and 3 are too large in size; 4 of 4 have the right sign. This missed our marks. Their trends across dopants, and the solution energies, are unchecked. A search with twice the effort, from another seed, found a lower form, by over 0.05 eV a cell, in 3 of 35 of the dopants' depths that keep their phase. The largest gain was 1.05 eV a cell, or 70% of their mean solution energy."], "members": [{"member": "HfO2", "note": "Its record lists doubts. With the dopants in the middle, the bonds of a face's layer change by 0.36 Å, though the film passes our mark, so the values that count from it include that rearrangement.", "r²SCAN+rVV10": -0.167, "r²SCAN": -0.139, "PBEsol": -0.15, "LDA": -0.177, "one-shot HSE06": -0.12}, {"member": "ZrO2", "note": "Its record lists doubts. With the dopants in the middle, the bonds of a face's layer change by 0.34 Å, though the film passes our mark, so the values that count from it include that rearrangement.", "r²SCAN+rVV10": -0.147, "r²SCAN": -0.116, "PBEsol": -0.175, "LDA": -0.227, "one-shot HSE06": -0.146}, {"member": "Hf0.5Zr0.5O2", "note": "Its record lists doubts. With the dopants in the middle, the bonds of a face's layer change by 0.35 Å, though the film passes our mark, so the values that count from it include that rearrangement.", "r²SCAN+rVV10": -0.092, "r²SCAN": -0.058, "PBEsol": -0.12, "LDA": -0.162, "one-shot HSE06": -0.09}], "agreement": {"margin": 0.03, "all methods": {"on_each_member's_sign": {"agree": 3, "disagree": 0}, "on_each_pair's_order": {"agree": 1, "disagree": 0, "too_close_to_tell": 2}}, "r²SCAN against r²SCAN+rVV10": {"on_each_member's_sign": {"agree": 3, "disagree": 0}, "on_each_pair's_order": {"agree": 2, "disagree": 0, "too_close_to_tell": 1}, "mean_difference": 0.031, "mean_absolute_difference_as_percent_of_the_mean_size": 22.9, "mean_absolute_difference_in_changes_between_members_as_percent_of_their_mean_size": 8.0}, "PBEsol against r²SCAN+rVV10": {"on_each_member's_sign": {"agree": 3, "disagree": 0}, "on_each_pair's_order": {"agree": 1, "disagree": 0, "too_close_to_tell": 2}, "mean_difference": -0.013, "mean_absolute_difference_as_percent_of_the_mean_size": 18.0, "mean_absolute_difference_in_changes_between_members_as_percent_of_their_mean_size": 60.0}, "LDA against r²SCAN+rVV10": {"on_each_member's_sign": {"agree": 3, "disagree": 0}, "on_each_pair's_order": {"agree": 1, "disagree": 0, "too_close_to_tell": 2}, "mean_difference": -0.0533, "mean_absolute_difference_as_percent_of_the_mean_size": 39.4, "mean_absolute_difference_in_changes_between_members_as_percent_of_their_mean_size": 93.3}, "one-shot HSE06 against r²SCAN+rVV10": {"on_each_member's_sign": {"agree": 3, "disagree": 0}, "on_each_pair's_order": {"agree": 1, "disagree": 0, "too_close_to_tell": 2}, "mean_difference": 0.0167, "mean_absolute_difference_as_percent_of_the_mean_size": 12.3, "mean_absolute_difference_in_changes_between_members_as_percent_of_their_mean_size": 61.3}}}, {"quantity": "the segregation energy from the second to the top layer, in eV for each atom of the first-named dopant", "methods_and_checks": ["Single points, in VASP unless another code is named, on r²SCAN+rVV10 structures that the learned potential PET-MAD searched, at 0 K with static nuclei. One-shot HSE06 is HSE06's energy and levels on r²SCAN+rVV10's orbitals, without self-consistency. Each member is in the lowest form that was found to keep its phase and its dopants' depth, and their sites in those needn't be alike. r²SCAN+rVV10's segregation energies, against 4 estimated from annealed surfaces (Y in ZrO2 and Al2O3, Ca in MgO and Mg in Al2O3): 143% off on average (our mark is 50%), and 3 are too large in size; 4 of 4 have the right sign. This missed our marks. Their trends across dopants, and the solution energies, are unchecked. A search with twice the effort, from another seed, found a lower form, by over 0.05 eV a cell, in 3 of 35 of the dopants' depths that keep their phase. The largest gain was 1.05 eV a cell, or 70% of their mean solution energy."], "members": [{"member": "HfO2", "note": "Its record lists doubts. With the dopants in the middle, the bonds of a face's layer change by 0.36 Å, though the film passes our mark, so the values that count from it include that rearrangement.", "r²SCAN+rVV10": -0.548, "r²SCAN": -0.524, "PBEsol": -0.545, "LDA": -0.618, "one-shot HSE06": -0.557}, {"member": "ZrO2", "note": "Its record lists doubts. With the dopants in the middle, the bonds of a face's layer change by 0.34 Å, though the film passes our mark, so the values that count from it include that rearrangement.", "r²SCAN+rVV10": -0.428, "r²SCAN": -0.425, "PBEsol": -0.416, "LDA": -0.468, "one-shot HSE06": -0.453}, {"member": "Hf0.5Zr0.5O2", "note": "Its record lists doubts. With the dopants in the middle, the bonds of a face's layer change by 0.35 Å, though the film passes our mark, so the values that count from it include that rearrangement.", "r²SCAN+rVV10": -0.542, "r²SCAN": -0.526, "PBEsol": -0.515, "LDA": -0.568, "one-shot HSE06": -0.527}], "agreement": {"margin": 0.03, "all methods": {"on_each_member's_sign": {"agree": 3, "disagree": 0}, "on_each_pair's_order": {"agree": 2, "disagree": 0, "too_close_to_tell": 1}}, "r²SCAN against r²SCAN+rVV10": {"on_each_member's_sign": {"agree": 3, "disagree": 0}, "on_each_pair's_order": {"agree": 2, "disagree": 0, "too_close_to_tell": 1}, "mean_difference": 0.0143, "mean_absolute_difference_as_percent_of_the_mean_size": 2.8, "mean_absolute_difference_in_changes_between_members_as_percent_of_their_mean_size": 17.5}, "PBEsol against r²SCAN+rVV10": {"on_each_member's_sign": {"agree": 3, "disagree": 0}, "on_each_pair's_order": {"agree": 2, "disagree": 0, "too_close_to_tell": 1}, "mean_difference": 0.014, "mean_absolute_difference_as_percent_of_the_mean_size": 2.8, "mean_absolute_difference_in_changes_between_members_as_percent_of_their_mean_size": 20.0}, "LDA against r²SCAN+rVV10": {"on_each_member's_sign": {"agree": 3, "disagree": 0}, "on_each_pair's_order": {"agree": 2, "disagree": 0, "too_close_to_tell": 1}, "mean_difference": -0.0453, "mean_absolute_difference_as_percent_of_the_mean_size": 9.0, "mean_absolute_difference_in_changes_between_members_as_percent_of_their_mean_size": 36.7}, "one-shot HSE06 against r²SCAN+rVV10": {"on_each_member's_sign": {"agree": 3, "disagree": 0}, "on_each_pair's_order": {"agree": 2, "disagree": 0, "too_close_to_tell": 1}, "mean_difference": -0.00633, "mean_absolute_difference_as_percent_of_the_mean_size": 3.2, "mean_absolute_difference_in_changes_between_members_as_percent_of_their_mean_size": 33.3}}}, {"quantity": "the solution energy in the middle, against the dopants' and the host's own compounds, in eV for each atom of the first-named dopant", "methods_and_checks": ["Single points, in VASP unless another code is named, on r²SCAN+rVV10 structures that the learned potential PET-MAD searched, at 0 K with static nuclei. One-shot HSE06 is HSE06's energy and levels on r²SCAN+rVV10's orbitals, without self-consistency. Each member is in the lowest form that was found to keep its phase and its dopants' depth, and their sites in those needn't be alike. r²SCAN+rVV10's segregation energies, against 4 estimated from annealed surfaces (Y in ZrO2 and Al2O3, Ca in MgO and Mg in Al2O3): 143% off on average (our mark is 50%), and 3 are too large in size; 4 of 4 have the right sign. This missed our marks. Their trends across dopants, and the solution energies, are unchecked. A search with twice the effort, from another seed, found a lower form, by over 0.05 eV a cell, in 3 of 35 of the dopants' depths that keep their phase. The largest gain was 1.05 eV a cell, or 70% of their mean solution energy."], "members": [{"member": "HfO2", "note": "Its record lists doubts. With the dopants in the middle, the bonds of a face's layer change by 0.36 Å, though the film passes our mark, so the values that count from it include that rearrangement.", "r²SCAN+rVV10": 0.887, "r²SCAN": 0.869, "PBEsol": 0.829, "LDA": 0.818, "one-shot HSE06": 0.842}, {"member": "ZrO2", "note": "Its record lists doubts. With the dopants in the middle, the bonds of a face's layer change by 0.34 Å, though the film passes our mark, so the values that count from it include that rearrangement.", "r²SCAN+rVV10": 0.85, "r²SCAN": 0.837, "PBEsol": 0.782, "LDA": 0.782, "one-shot HSE06": 0.81}, {"member": "Hf0.5Zr0.5O2", "note": "Its record lists doubts. With the dopants in the middle, the bonds of a face's layer change by 0.35 Å, though the film passes our mark, so the values that count from it include that rearrangement.", "r²SCAN+rVV10": 0.797, "r²SCAN": 0.781, "PBEsol": 0.745, "LDA": 0.739, "one-shot HSE06": 0.763}], "agreement": {"margin": 0.03, "all methods": {"on_each_member's_sign": {"agree": 3, "disagree": 0}, "on_each_pair's_order": {"agree": 3, "disagree": 0}}, "r²SCAN against r²SCAN+rVV10": {"on_each_member's_sign": {"agree": 3, "disagree": 0}, "on_each_pair's_order": {"agree": 3, "disagree": 0}, "mean_difference": -0.0157, "mean_absolute_difference_as_percent_of_the_mean_size": 1.9, "mean_absolute_difference_in_changes_between_members_as_percent_of_their_mean_size": 5.6}, "PBEsol against r²SCAN+rVV10": {"on_each_member's_sign": {"agree": 3, "disagree": 0}, "on_each_pair's_order": {"agree": 3, "disagree": 0}, "mean_difference": -0.0593, "mean_absolute_difference_as_percent_of_the_mean_size": 7.0, "mean_absolute_difference_in_changes_between_members_as_percent_of_their_mean_size": 17.8}, "LDA against r²SCAN+rVV10": {"on_each_member's_sign": {"agree": 3, "disagree": 0}, "on_each_pair's_order": {"agree": 3, "disagree": 0}, "mean_difference": -0.065, "mean_absolute_difference_as_percent_of_the_mean_size": 7.7, "mean_absolute_difference_in_changes_between_members_as_percent_of_their_mean_size": 12.2}, "one-shot HSE06 against r²SCAN+rVV10": {"on_each_member's_sign": {"agree": 3, "disagree": 0}, "on_each_pair's_order": {"agree": 3, "disagree": 0}, "mean_difference": -0.0397, "mean_absolute_difference_as_percent_of_the_mean_size": 4.7, "mean_absolute_difference_in_changes_between_members_as_percent_of_their_mean_size": 12.2}}}, {"quantity": "the solution energy in the top layer, against the dopants' and the host's own compounds, in eV for each atom of the first-named dopant", "methods_and_checks": ["Single points, in VASP unless another code is named, on r²SCAN+rVV10 structures that the learned potential PET-MAD searched, at 0 K with static nuclei. One-shot HSE06 is HSE06's energy and levels on r²SCAN+rVV10's orbitals, without self-consistency. Each member is in the lowest form that was found to keep its phase and its dopants' depth, and their sites in those needn't be alike. r²SCAN+rVV10's segregation energies, against 4 estimated from annealed surfaces (Y in ZrO2 and Al2O3, Ca in MgO and Mg in Al2O3): 143% off on average (our mark is 50%), and 3 are too large in size; 4 of 4 have the right sign. This missed our marks. Their trends across dopants, and the solution energies, are unchecked. A search with twice the effort, from another seed, found a lower form, by over 0.05 eV a cell, in 3 of 35 of the dopants' depths that keep their phase. The largest gain was 1.05 eV a cell, or 70% of their mean solution energy."], "members": [{"member": "HfO2", "note": "Its record lists doubts. With the dopants in the middle, the bonds of a face's layer change by 0.36 Å, though the film passes our mark, so the values that count from it include that rearrangement.", "r²SCAN+rVV10": 0.173, "r²SCAN": 0.207, "PBEsol": 0.135, "LDA": 0.023, "one-shot HSE06": 0.165}, {"member": "ZrO2", "note": "Its record lists doubts. With the dopants in the middle, the bonds of a face's layer change by 0.34 Å, though the film passes our mark, so the values that count from it include that rearrangement.", "r²SCAN+rVV10": 0.275, "r²SCAN": 0.295, "PBEsol": 0.192, "LDA": 0.088, "one-shot HSE06": 0.211}, {"member": "Hf0.5Zr0.5O2", "note": "Its record lists doubts. With the dopants in the middle, the bonds of a face's layer change by 0.35 Å, though the film passes our mark, so the values that count from it include that rearrangement.", "r²SCAN+rVV10": 0.163, "r²SCAN": 0.197, "PBEsol": 0.11, "LDA": 0.009, "one-shot HSE06": 0.145}], "agreement": {"margin": 0.03, "all methods": {"on_each_member's_sign": {"agree": 1, "disagree": 0, "too_close_to_tell": 2}, "on_each_pair's_order": {"agree": 2, "disagree": 0, "too_close_to_tell": 1}}, "r²SCAN against r²SCAN+rVV10": {"on_each_member's_sign": {"agree": 3, "disagree": 0}, "on_each_pair's_order": {"agree": 2, "disagree": 0, "too_close_to_tell": 1}, "mean_difference": 0.0293, "mean_absolute_difference_as_percent_of_the_mean_size": 14.4, "mean_absolute_difference_in_changes_between_members_as_percent_of_their_mean_size": 12.5}, "PBEsol against r²SCAN+rVV10": {"on_each_member's_sign": {"agree": 3, "disagree": 0}, "on_each_pair's_order": {"agree": 2, "disagree": 0, "too_close_to_tell": 1}, "mean_difference": -0.058, "mean_absolute_difference_as_percent_of_the_mean_size": 28.5, "mean_absolute_difference_in_changes_between_members_as_percent_of_their_mean_size": 40.2}, "LDA against r²SCAN+rVV10": {"on_each_member's_sign": {"agree": 1, "disagree": 0, "too_close_to_tell": 2}, "on_each_pair's_order": {"agree": 2, "disagree": 0, "too_close_to_tell": 1}, "mean_difference": -0.164, "mean_absolute_difference_as_percent_of_the_mean_size": 80.4, "mean_absolute_difference_in_changes_between_members_as_percent_of_their_mean_size": 33.0}, "one-shot HSE06 against r²SCAN+rVV10": {"on_each_member's_sign": {"agree": 3, "disagree": 0}, "on_each_pair's_order": {"agree": 2, "disagree": 0, "too_close_to_tell": 1}, "mean_difference": -0.03, "mean_absolute_difference_as_percent_of_the_mean_size": 14.7, "mean_absolute_difference_in_changes_between_members_as_percent_of_their_mean_size": 50.0}}}, {"quantity": "the change in the top's vacuum level over the bottom's, with the dopants in the top layer, in eV", "methods_and_checks": ["Single points, in VASP unless another code is named, on r²SCAN+rVV10 structures that the learned potential PET-MAD searched, at 0 K with static nuclei. One-shot HSE06 is HSE06's energy and levels on r²SCAN+rVV10's orbitals, without self-consistency. Each member is in the lowest form that was found to keep its phase and its dopants' depth, and their sites in those needn't be alike. It hasn't been checked against measurements. A search with twice the effort, from another seed, found a lower form, by over 0.05 eV a cell, in 3 of 35 of the dopants' depths that keep their phase. The largest gain was 1.05 eV a cell, or 70% of their mean solution energy. A doped film often has several nearly tied forms, and which is lowest can change the vacuum's step by 1 eV, or as much as its whole size."], "members": [{"member": "HfO2", "note": "Its record lists doubts. With the dopants in the middle, the bonds of a face's layer change by 0.36 Å, though the film passes our mark, so the values that count from it include that rearrangement.", "r²SCAN+rVV10": -0.15, "r²SCAN": -0.15, "PBEsol": -0.13, "LDA": -0.12}, {"member": "ZrO2", "note": "Its record lists doubts. With the dopants in the middle, the bonds of a face's layer change by 0.34 Å, though the film passes our mark, so the values that count from it include that rearrangement.", "r²SCAN+rVV10": -0.02, "r²SCAN": -0.02, "PBEsol": -0.01, "LDA": 0.0}, {"member": "Hf0.5Zr0.5O2", "note": "Its record lists doubts. With the dopants in the middle, the bonds of a face's layer change by 0.35 Å, though the film passes our mark, so the values that count from it include that rearrangement.", "r²SCAN+rVV10": -0.17, "r²SCAN": -0.17, "PBEsol": -0.14, "LDA": -0.14}], "agreement": {"margin": 0.05, "all methods": {"on_each_member's_sign": {"agree": 2, "disagree": 0, "too_close_to_tell": 1}, "on_each_pair's_order": {"agree": 2, "disagree": 0, "too_close_to_tell": 1}}, "r²SCAN against r²SCAN+rVV10": {"on_each_member's_sign": {"agree": 2, "disagree": 0, "too_close_to_tell": 1}, "on_each_pair's_order": {"agree": 2, "disagree": 0, "too_close_to_tell": 1}, "mean_difference": 0.0, "mean_absolute_difference_as_percent_of_the_mean_size": 0.0, "mean_absolute_difference_in_changes_between_members_as_percent_of_their_mean_size": 0.0}, "PBEsol against r²SCAN+rVV10": {"on_each_member's_sign": {"agree": 2, "disagree": 0, "too_close_to_tell": 1}, "on_each_pair's_order": {"agree": 2, "disagree": 0, "too_close_to_tell": 1}, "mean_difference": 0.02, "mean_absolute_difference_as_percent_of_the_mean_size": 17.6, "mean_absolute_difference_in_changes_between_members_as_percent_of_their_mean_size": 13.3}, "LDA against r²SCAN+rVV10": {"on_each_member's_sign": {"agree": 2, "disagree": 0, "too_close_to_tell": 1}, "on_each_pair's_order": {"agree": 2, "disagree": 0, "too_close_to_tell": 1}, "mean_difference": 0.0267, "mean_absolute_difference_as_percent_of_the_mean_size": 23.5, "mean_absolute_difference_in_changes_between_members_as_percent_of_their_mean_size": 6.7}}}]}